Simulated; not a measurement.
{"formula": "SrNi2TeO6", "space_group": "R3", "property": "refractive index and optical absorption", "method": {"name": "r²SCAN+U by independent particles, moved to HSE06's gap, without excitons, local fields, phonons or spin–orbit coupling", "program": "dft", "known_error": "We have no test on magnets, and in our tests on 54 other crystals with direct gaps over 1.2 eV, it missed the refractive index measured below the gap by 3% on average."}, "notes": ["In a magnet one shift for all transitions is crude, and those within an ion's own shell, which colour many such crystals, are missing. If p, d or f levels of Te form a band edge, spin–orbit coupling mixes them, which can brighten a weak or forbidden transition, though not one that parity forbids, and can shrink the spread between polarisations.", "The onsets share the error of HSE06's gap. In our tests on 44 magnetic insulators of 3d metals, HSE06 missed the measured gap, mostly an edge of absorption, by 0.7 eV on average, and was usually too wide.", "The remaining notes are on the crystal's structure and ground state.", "In our tests on oxides of divalent Mn or Ni, the gap in r²SCAN with a U was mostly too narrow, by up to 1.8 eV.", "r²SCAN+U can choose the wrong magnetic order, or give one to a crystal that really has none."], "values": {"refractive_index_at_long_wavelengths": 1.97, "electronic_permittivity": 3.89, "refractive_index_at_589_nm": 2.02, "refractive_index_at_589_nm_by_polarisation": {"across c": 2.03, "along c": 2.0}, "birefringence_at_long_wavelengths": 0.022, "birefringence_at_589_nm": 0.022, "abbe_number": 29, "onset_of_direct_absorption_at_1_per_μm_eV": 4.17, "onset_above_band_gap_eV": 0.53, "onset_of_direct_absorption_at_10_per_μm_eV": 4.38, "direct_absorption_at_589_nm_per_μm": 0, "efficiency_of_an_ideal_solar_cell_0.5_μm_thick_by_direct_absorption_percent": 0.0}, "structure": {"cell": {"a": 5.341, "c": 14.551}, "sites": [["Sr", "3a", 0, 0, 0], ["Ni", "3a", 0, 0, 0.2124], ["Ni", "3a", 0, 0, 0.7237], ["Te", "3a", 0, 0, 0.5262], ["O", "9b", 0.0016, 0.6808, 0.462], ["O", "9b", 0.1, 0.3633, 0.281]], "relaxed_in": "r²SCAN+U (U = 2.4 eV on Ni)", "starting_structure": "a calculated one from the Open Quantum Materials Database"}, "ground_state": {"method": "r²SCAN+U", "program": "dft", "energy_above_hull_meV_per_atom": 67, "magnetic_order": "ferrimagnetic"}, "notes_on_the_results": {"notes": ["Every transition is moved up by 1.03 eV, which makes the least direct gap 3.83 eV, as in HSE06. The band gap in HSE06 is 3.64 eV, and without a phonon or the flip of a spin nothing is absorbed between the two.", "The transition across r²SCAN+U's least direct gap, at Γ, is weak: its Kane energy 2|p|²/m is 0.27 eV, as a mean over polarisations (0.40 across c and 0.00 along c). That is summed over the 2 transitions within about 0.03 eV of the lowest. The first transition at that point whose mean Kane energy is 1 eV or more lies 0.65 eV higher.", "Direct absorption that is under 1 per μm, but can still matter in a thick piece, begins at the least direct gap of 3.83 eV.", "Some polarisation reaches 1 per μm at 4.13 eV, and at 4.25 eV all of them do, a spread of 0.12 eV. By axis, it is first reached at 4.13 eV across c and 4.25 eV along c.", "Up to 11 eV, the mean ε₂, smoothed, has peaks of 2.3 at 5.0 eV and 2.7 at 6.6 eV.", "The remaining notes are on the crystal's structure and ground state.", "The crystal lies 67 meV per atom above another structure of this formula, one from our own calculations in space group C2/m.", "Its opposed Ni moments are equal, as in an antiferromagnet, and it counts as ferrimagnetic only because no symmetry relates their sites."]}, "run_times": {"this_property": ["HSE06 single point with band energies (10 atoms, 4×4×4 k-mesh, bands at 2 k-points, spin-polarised): 47 s on 16 vCPUs (AMD EPYC).", "r²SCAN+U single point with independent-particle optics, 2 runs (10 atoms, 7×7×7 k-mesh, spin-polarised): 96 s (1 k-point for the optics, 31 empty bands) and 20 min (43 empty bands) on 4 vCPUs (AMD EPYC).", "Together these used 99 vCPU-minutes."]}}